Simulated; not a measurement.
{"formula": "CaSb2F8", "space_group": "C2/m", "property": "relaxed structure and formation energy", "method": {"name": "r²SCAN+rVV10", "program": "dft", "known_error": "On layered crystals in our tests, it missed measured formation enthalpies by 0.08 eV per atom and volumes by 1.9% on average; but in 131 F-rich crystals, r²SCAN+rVV10, mostly without a U, made every volume smaller than the measured one, by 6% on average. Its competing phases and elements may have used any of our builds. Put on one zero, their energies agreed within 0.13 meV per atom in nine of ten, but about one magnetic run in fifty ended in another state."}, "notes": ["A learned potential took the relaxation's first steps, and DFT finished it. No distortion of lower symmetry was looked for, except any that an order of spins or orbitals brings, so the crystal may be unstable against one.", "The values with spin–orbit coupling rest on a further run, with no atom moved. All the others leave it out.", "The hull is built from a list of measured and predicted phases of these elements, in the same method. Most of those were relaxed by a learned potential and then loosely by DFT, which in a few left the potential's cell as it was.", "A label such as F1 counts that element's sites, in the structure's order.", "The formation energy is relative to fcc Ca, rhombohedral Sb and F₂ molecules.", "Our list of phases has no other structure of this formula, so none was compared.", "The gap of a halide in r²SCAN+rVV10 is typically 25 to 35% too narrow, by our tests."], "structure": {"cell": {"a": 9.615, "b": 7.192, "c": 5.158, "beta": 106.9}, "sites": [["Ca", "2a", 0, 0, 0], ["Sb", "4i", 0.3389, 0, 0.6805], ["F", "4i", 0.1377, 0, 0.7041], ["F", "4i", 0.3891, 0, 0.0806], ["F", "8j", 0.1554, 0.2121, 0.2395]], "relaxed_in": "r²SCAN+rVV10", "before_relaxation": {"source": "a calculated one from the Alexandria database", "space_group": "C2/m", "cell": {"a": 10.014, "b": 7.38, "c": 5.344, "beta": 108.5}, "sites": [["Ca", "2a", 0, 0, 0], ["Sb", "4i", 0.3366, 0, 0.6979], ["F", "4i", 0.142, 0, 0.728], ["F", "4i", 0.3979, 0, 0.0948], ["F", "8j", 0.1488, 0.2142, 0.2377]]}}, "values": {"formation_energy_eV_per_atom": -2.973, "energy_above_hull_meV_per_atom": 23, "cohesive_energy_eV_per_atom": 4.33, "band_gap_eV": 4.97, "gap_is_direct": false, "least_direct_gap_eV": 5.13, "density_g_per_cm3": 4.24, "volume_Å3_per_atom": 15.51, "magnetic_order": "none", "formation_energy_with_spin_orbit_eV_per_atom": -2.964, "band_gap_with_spin_orbit_eV": 4.92, "least_direct_gap_with_spin_orbit_eV": 5.08, "dimensions_of_bonding": 2, "is_polar": false, "nearest_neighbours_Å": {"Sb–F": 1.97, "Ca–F": 2.24}, "neighbours": {"Ca": "6 F (4 at 2.24 and 2 at 2.29 Å) [CaF₆ octahedron, angles 86 to 94°]", "Sb": "5 F (4 at 1.97 to 2.11 and 1 at 2.55 Å) [2 more F at 2.88 Å]", "F1": "1 Sb at 1.97 Å and 1 Ca at 2.29 Å", "F2": "2 Sb at 1.98 and 2.55 Å (114° apart)", "F3": "1 Sb at 2.11 Å and 1 Ca at 2.24 Å"}, "shortest_distances_of_other_pairs_Å": {"Sb–Sb": 3.81}, "lowest_mixture_of_other_formulas": [{"formula": "SbF3", "space_group": "Ama2", "share_of_atoms": 0.727, "formation_energy_eV_per_atom": -2.51, "structure_is_from": "the Materials Project"}, {"formula": "CaF2", "space_group": "Fm-3m", "share_of_atoms": 0.273, "formation_energy_eV_per_atom": -4.289, "structure_is_from": "the Materials Project"}], "energy_above_that_mixture_meV_per_atom": 23}, "notes_on_the_results": {"notes": ["Through its 6 F, Ca shares corners with 6 Sb. Through its 5 F, Sb shares an edge with 1 Sb, and corners with 3 Ca.", "The strongest bonds, judged by their lengths, form layers, and the shortest contact between those is F–F at 2.83 Å.", "The relaxed crystal is itself among the listed phases, one from Alexandria.", "No moments survive from a start with parallel spins.", "The band gap is indirect, from Γ to the zone-boundary point k = (0, 0, 0.5). The least direct gap lies at the zone-boundary point k = (0, 0, 0.5). Here k is in the reciprocal axes of the conventional cell."]}, "run_times": {"relaxation_and_ground_state": ["The learned potential PET-MAD, first guess at the structure, which DFT may not use (11 atoms): 11 s on 4 vCPUs (AMD EPYC).", "r²SCAN+rVV10 single point, 2 runs (11 atoms): 7 s (36 k-points) and 14 s (60 k-points, spin-polarised) on 4 vCPUs (Intel Xeon Platinum 8259CL).", "r²SCAN+rVV10 relaxation (11 atoms, 60 k-points, 9 steps): 11 s on 4 vCPUs (Intel Xeon 6975P-C).", "r²SCAN+rVV10 relaxation (11 atoms, 224 k-points, 2 steps): 4 s on 16 vCPUs (AMD EPYC).", "r²SCAN+rVV10 single point with band energies, 3 runs (11 atoms, 60 k-points): from 6 s (bands at 34 k-points) to 18 s (bands at 118 k-points) on 4 vCPUs, summing to 33 s.", "r²SCAN+rVV10+SOC single point with band energies (11 atoms, 36 k-points, bands at 12 k-points): 17 s on 4 vCPUs (Intel Xeon Platinum 8375C).", "Together these used 7.3 vCPU-minutes."]}}